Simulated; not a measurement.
{"formula": "Ir2CoGa", "space_group": "Fm-3m", "property": "optical response and colour of a metal", "method": {"name": "r²SCAN", "program": "dft", "known_error": "In our tests on 21 metals, its reflectance near 633 nm missed the measured one by 4 percentage points in the median, but by 19 to 28 in copper, TiN and AuAl₂, and in an earlier test by 38 in VN."}, "notes": ["The spectrum is that of independent particles, without local fields or spin–orbit coupling. The free electrons' damping isn't calculated, but taken as 0.1 eV. The transitions between bands are smeared by 0.1 eV, and their lifetimes, which would smooth peaks and dips, are left out.", "A reflectance is a flat surface's at normal incidence, and the colour is that of its mirror reflection in daylight. They and ε are means over polarisations. The film is free-standing and has that mean ε, and the sunlight is AM1.5G. The sphere is far smaller than the wavelength, and a value for a range is a mean over photon energy.", "These are the figures of the magnetic order that is given, and can change much with that order. The plasma energy and colour can be far off if the moments are false.", "The lowest plasmon is taken as the first energy at which ε₁ rises through zero with an ε₂ under 2, or under 5 if that zero is sharp. The strongest peak of energy loss can lie far higher. Over 8 eV ε₁ often grazes zero, so the plasmon can be many eV wide, and another zero could have counted. Its energy hasn't been tested against measurement.", "The remaining notes are on the crystal's structure and ground state.", "r²SCAN puts the magnetic metals Cr, Fe and Co too low in energy beside many of their compounds, so one that has been made can seem unstable, most of all where that element is among its competing phases.", "r²SCAN can give a metal moments that are too large, or that the real one lacks, and can choose the wrong order."], "values": {"unscreened_plasma_energy_of_free_electrons_eV": 4.94, "lowest_plasmon_eV": 20.43, "interband_onset_eV": null, "reflectance_percent": {"450 nm": 53, "550 nm": 55, "633 nm": 54, "650 nm": 54}, "permittivity_at_633_nm": {"ε1": 11, "ε2": 26}, "interband_ε2": {"0.5 eV": 11, "0.75 eV": 10, "1 eV": 18, "1.25 eV": 19, "1.5 eV": 18, "2 eV": 26, "3 eV": 21, "5 eV": 8.4}, "colour_CIELAB": {"L*": 79, "a*": -1, "b*": 1, "C*": 2}, "sunlight_absorbed_by_an_opaque_piece_percent": 46, "daylight_through_a_10_nm_film_percent": 16, "absorption_of_a_small_sphere_in_water_um2_per_um3": {"400 to 700 nm": 9.9, "700 to 1350 nm": 4.5}, "mean_interband_ε2_from_800_to_2500_nm": 16}, "structure": {"cell": {"a": 5.974}, "sites": [["Ir", "8c", 0.25, 0.25, 0.25], ["Co", "4a", 0, 0, 0], ["Ga", "4b", 0.5, 0.5, 0.5]], "relaxed_in": "r²SCAN", "starting_structure": "a calculated one from the Alexandria database"}, "ground_state": {"method": "r²SCAN", "program": "dft", "energy_above_hull_meV_per_atom": 33, "magnetic_order": "ferromagnetic"}, "notes_on_the_results": {"notes": ["The mean ε₁ first rises through zero at 0.87 eV, but with an ε₂ of 17 that is too damped to count as a plasmon. The lowest zero that is sharp, or has little loss, is the plasmon at 20.43 eV.", "Up to 8 eV, the mean ε₂ of the transitions between bands has local peaks of 22 at 1.2 eV, 27 at 2.1 eV and 7.1 at 6.8 eV. It is already over 1 at 0.3 eV, the lowest energy that is looked at, so no onset is given. A clear window, in which it stays under 1 just above the plasmon, is looked for only where the plasmon lies under 5 eV.", "Between 0.5 and 5 eV, a small sphere of it in water absorbs with its most prominent peak at 0.85 eV, where its cross-section for each volume is 5.4 μm² per μm³ and ε is −1.7 + 17i. By 5 eV that cross-section has risen further, to 63. The sphere's plasmon needs ε₁ near −3.5 and a small ε₂."]}, "run_times": {"this_property": ["r²SCAN single point with independent-particle optics (4 atoms, 16×16×16 k-mesh, 67 bands, k·p interpolation between the k-points, spin-polarised): 51 s on 4 vCPUs (AMD EPYC)."]}}